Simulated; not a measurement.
{"formula": "MgV3O9", "space_group": "C2/c", "property": "band gap", "method": {"name": "HSE06, without phonons or spin–orbit coupling", "program": "dft", "known_error": "We have no test on such magnets, and in our tests on 44 magnetic insulators of 3d metals HSE06 missed the measured gap by 0.7 eV on average."}, "notes": ["The least direct gap is taken within one spin.", "HSE06's band edges were sought on its k-mesh, at points where the ground state's bands lie at or near their edges, and where its own levels pointed to a narrower gap. So a place that symmetry doesn't fix is usually taken from those bands, and is only rough.", "Coordinates of k are in the reciprocal axes of the conventional cell.", "The remaining notes are on the crystal's structure and ground state.", "r²SCAN can choose the wrong magnetic order, or give one to a crystal that really has none."], "caution": "The crystal's structure or ground state is in some doubt; see the notes after the results.", "structure": {"cell": {"a": 14.189, "b": 7.21, "c": 10.144, "beta": 127.15}, "sites": [["Mg", "4c", 0.25, 0.25, 0], ["V", "4e", 0, 0.4643, 0.25], ["V", "8f", 0.1231, 0.1031, 0.1823], ["O", "4a", 0, 0, 0], ["O", "8f", 0.0748, 0.3264, 0.2007], ["O", "8f", 0.0932, 0.3878, 0.9023], ["O", "8f", 0.1688, 0.0266, 0.8451], ["O", "8f", 0.2313, 0.131, 0.1689]], "relaxed_in": "r²SCAN", "starting_structure": "a calculated one from the Alexandria database"}, "values": {"band_gap_eV": 1.12, "gap_type": "indirect", "valence_top_at": "near k = (0.36, 0, 0.05)", "conduction_bottom_at": "zone-boundary point k = (1, 0, 0)", "least_direct_gap_eV": 1.17, "least_direct_gap_at": "near k = (0.25, 0.01, 0.03)", "sizes_of_the_largest_moments_within_atomic_spheres_μB": {"O": 0.45, "V": 0.17}}, "ground_state": {"method": "r²SCAN", "program": "dft", "energy_above_hull_meV_per_atom": 130, "band_gap_eV": 0.07, "magnetic_order": "ferromagnetic", "kind_of_order_is_decided_in_this_method": false}, "notes_on_the_results": {"notes": ["Both edges belong to the minority spin.", "The remaining notes are on the crystal's structure and ground state.", "The magnetic order is undecided, since the lowest states are too close to rank with confidence."]}, "run_times": {"this_property": ["HSE06 single point with band energies, 2 runs (26 atoms, 18 k-points, spin-polarised): 82 s (bands at 7 k-points) and 1.9 min (bands at 14 k-points) on 16 vCPUs (AMD EPYC)."]}}